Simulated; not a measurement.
{"formula": "(H3O)NO3", "space_group": "Pna2_1", "property": "band gap", "method": {"name": "HSE06, without phonons or spin–orbit coupling, but for the values that name the coupling", "program": "dft", "known_error": "In our tests on crystals of molecules or rare-gas atoms, HSE06's gap was 2 to 4.6 eV narrower than our G₀W₀'s and 3.8 narrower than one measured band gap, though 0.3 above one edge of absorption."}, "notes": ["The nitrate ion also absorbs light near 4.1 eV, by an excitation within the ion, which a band gap leaves out (in water at 303 nm: Holliman et al., 2017, Sci. Rep. 7, 11105)."], "caution": "The crystal's structure or ground state is in some doubt; see the notes after the results.", "values": {"band_gap_eV": 5.91, "gap_type": "direct", "valence_top_at": "Γ", "conduction_bottom_at": "Γ", "least_direct_gap_eV": 5.91, "band_gap_with_spin_orbit_eV": 5.91}, "structure": {"cell": {"a": 6.065, "b": 8.47, "c": 5.391}, "sites": [["N", "4a", 0.201, 0.0927, 0], ["H", "4a", 0.0823, 0.2468, 0.3237], ["H", "4a", 0.1109, 0.3621, 0.5716], ["H", "4a", 0.1182, 0.1695, 0.6063], ["O", "4a", 0.0473, 0.2585, 0.5076], ["O", "4a", 0.1081, 0.222, 0.04], ["O", "4a", 0.2141, 0.04, 0.7832], ["O", "4a", 0.2188, 0.5156, 0.6766]], "relaxed_in": "r²SCAN+rVV10", "starting_structure": "a calculated one from the Materials Project"}, "ground_state": {"method": "r²SCAN+rVV10", "program": "dft", "energy_above_hull_meV_per_atom": 0, "band_gap_eV": 4.42, "magnetic_order": "none"}, "notes_on_the_results": {"notes": ["Spin–orbit coupling doesn't change the gap in r²SCAN on this structure, and so is taken not to change HSE06's.", "The remaining notes are on the crystal's structure and ground state.", "Learned potentials relaxed some other structures of this formula and put them higher, and DFT didn't calculate them, so one may still be lower."]}, "run_times": {"this_property": ["HSE06 single point with band energies (32 atoms, 24 k-points, bands at 4 k-points): 20 s on 16 vCPUs (AMD EPYC).", "r²SCAN single point (32 atoms, 36 k-points): 11 s on 4 vCPUs (AMD EPYC).", "r²SCAN single point (32 atoms, 144 k-points): 9 s on 16 vCPUs (AMD EPYC).", "r²SCAN single point with band energies (32 atoms, 36 k-points, bands at 72 k-points): 11 s on 16 vCPUs (AMD EPYC).", "r²SCAN single point with band energies (32 atoms, 36 k-points, bands at 9 k-points): 14 s on 4 vCPUs (AMD EPYC).", "r²SCAN+SOC single point with band energies (32 atoms, 36 k-points, with a search for the band edges over many further k-points): 57 s on 16 vCPUs (AMD EPYC).", "Together these used 28 vCPU-minutes.", "Of these, the runs added for a study of the band edges with spin–orbit coupling (methods run: r²SCAN, r²SCAN+SOC) used 22 vCPU-minutes.", "A calculation may also rest on runs that weren't added for it."]}}